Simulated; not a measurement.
{"formula": "Mo", "space_group": "Im-3m", "property": "relaxed structure and ground state", "method": {"name": "LAK", "program": "VASP 6.6.1", "in_general": "The crystal is relaxed with density functional theory in VASP, a plane-wave PAW code, using LAK, a meta-GGA functional, with spin. DFT starts from a learned potential's guess (PET-MAD or PET-OMat) where that lies near the starting structure, and from the starting structure too where the guess goes far. A few collinear magnetic orders are tried wherever a moment survives, and the relaxation keeps the starting symmetry unless such an order lowers it. All this is at 0 K, for perfectly ordered crystals, without zero-point energy, spin–orbit coupling, a Hubbard U or long-range dispersion forces. VASP gives the energies, forces and stresses, and our own optimiser moves the atoms and the cell, with the stress corrected for the finite cutoff."}, "values": {"volume_Å3_per_atom": 16.27, "density_g_per_cm3": 9.79, "formation_energy_eV_per_atom": 0.0, "band_gap_eV": 0.0, "magnetic_order": "none"}, "structure": {"cell": {"a": 3.192}, "sites": [["Mo", "2a", 0, 0, 0]], "relaxed_in": "LAK", "starting_structure": "a measured one from the Crystallography Open Database", "before_relaxation": {"space_group": "Im-3m", "cell": {"a": 3.146}, "sites": [["Mo", "2a", 0, 0, 0]]}}, "measured": ["Measured at an unlisted temperature: a = 3.146 Å (Bernuy-Lopez et al., Chemistry of Materials, 2007; COD 4001313). The relaxed volume is 4.5% larger."], "notes_on_the_results": {"notes": ["Relaxed Mo: space group Im-3m, 1 atom in the primitive cell, 16.27 Å³ per atom, 9.79 g/cm³", "Neighbours: Mo has 14 Mo (8 at 2.76 and 6 at 3.19 Å).", "Formation energy: 0.000 eV per atom, from bcc Mo (space group Im-3m).", "Magnetism: no moments. No lower state came from starting with parallel spins.", "Band gap (LAK): none, so it is a metal. The density of states at the Fermi level, averaged over about 0.1 eV, is 0.53 per eV per atom."]}, "run_times": {"this_calculation": ["VASP, LAK single point, 3 runs (1 atom, light settings): from 22 s (7×7×7 k-mesh, spin-polarised) to 39 s (14×14×14 k-mesh, spin-polarised) on 4 vCPUs, summing to 84 s.", "The learned potential PET-OMat, finite-difference Hessian to precondition DFT's relaxation, 2 runs (1 atom): 8 to 10 s each on 4 vCPUs (Intel Xeon).", "VASP, LAK relaxation, 2 runs (1 atom, 3 steps): 61 s (15×15×15 k-mesh) and 83 s (19×19×19 k-mesh) on 4 vCPUs (AMD EPYC).", "VASP, LAK single point with band energies (1 atom, 14×14×14 k-mesh, bands at 232 k-points): 47 s on 4 vCPUs (AMD EPYC).", "Together these used 20 vCPU-minutes."]}}